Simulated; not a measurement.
{"formula": "K2La(NO3)5·2H2O", "space_group": "Fdd2", "property": "phonon spectrum", "method": {"name": "harmonic phonons by finite displacements in r²SCAN", "program": "The DFT code for the forces and phonopy 4.13 for the dynamical matrices, with our own scripts for the force constants, their interpolation and the sums", "known_error": "In our tests of r²SCAN on insulators without moments, the highest optical frequency at Γ, without any longitudinal shift, was typically 1.3% from the measured one (91 crystals) and the entropy at 298 K 1.2% (62), with nine in ten within about 6 and 4%, but one soft polar mode was 30% too low. Those tests had phonopy's usual interpolation, and not this one, which hasn't been tested against measurement. It's least sure for the softest sound waves, which it can make too stiff or too soft, and so for the displacements, above all in layers, chains or molecules."}, "notes": ["The force constants are from frozen waves at 5 distinct wavevectors, on a superlattice that is at least 16 Å across.", "The LO–TO splitting is from Born charges and ε∞ found by perturbation theory with r²SCAN.", "The optical frequencies at Γ are without the shift of the longitudinal modes.", "The sums over the modes are given whether or not the crystal survives to each temperature, and leave out anharmonicity and thermal expansion.", "An instability between the calculated wavevectors could be missed, as could a weak one to a uniform strain.", "The Debye temperature is that of a Debye spectrum with the same mean frequency, and can lie far from the usual one, which rests on the sound waves.", "Wavevectors q are in the reciprocal axes of the conventional cell.", "The remaining notes are on the crystal's structure and ground state.", "The gap in r²SCAN is typically 20 to 30% too narrow, by our tests."], "structure": {"cell": {"a": 11.292, "b": 21.328, "c": 12.326}, "sites": [["K", "16b", 0.057, 0.1022, 0], ["La", "8a", 0, 0, 0.5161], ["N", "8a", 0, 0, 0.7704], ["N", "16b", 0.0131, 0.2403, 0.3268], ["N", "16b", 0.0582, 0.0748, 0.3065], ["H", "16b", 0.0335, 0.3527, 0.9742], ["H", "16b", 0.067, 0.1418, 0.556], ["O", "8a", 0, 0, 0.8704], ["O", "16b", 0.0101, 0.3761, 0.0386], ["O", "16b", 0.0264, 0.2111, 0.7801], ["O", "16b", 0.0417, 0.4546, 0.2173], ["O", "16b", 0.0468, 0.4386, 0.8353], ["O", "16b", 0.0634, 0.2996, 0.858], ["O", "16b", 0.078, 0.1026, 0.221], ["O", "16b", 0.1093, 0.3089, 0.6191], ["O", "16b", 0.119, 0.2321, 0.3412]], "relaxed_in": "r²SCAN", "starting_structure": "a calculated one from the Materials Project"}, "values": {"has_imaginary_modes": false, "highest_frequency_cm-1": 3599, "optical_frequencies_at_gamma_cm-1": [36, 44, 50, 51, 60, 66, 66, 67, 68, 71, 72, 73, 77, 79, 83, 84, 88, 92, 92, 94, 97, 97, 100, 106, 106, 113, 114, 116, 120, 121, 121, 124, 130, 131, 132, 133, 137, 137, 139, 141, 146, 147, 148, 150, 150, 151, 155, 156, 161, 162, 163, 166, 169, 171, 173, 174, 174, 176, 180, 183, 183, 184, 186, 187, 188, 192, 192, 193, 193, 198, 199, 203, 205, 207, 209, 210, 214, 222, 235, 239, 243, 243, 262, 268, 272, 282, 284, 446, 446, 508, 512, 658, 660, 662, 662, 711, 712, 713, 716, 721, 722, 722, 722, 723, 723, 735, 738, 742, 742, 749, 749, 750, 751, 752, 753, 758, 759, 760, 768, 814, 817, 817, 817, 817, 818, 818, 820, 824, 824, 1067, 1067, 1068, 1068, 1077, 1079, 1079, 1080, 1086, 1086, 1320, 1322, 1326, 1327, 1343, 1348, 1352, 1370, 1373, 1384, 1458, 1462, 1470, 1471, 1483, 1496, 1498, 1502, 1530, 1541, 1668, 1670, 1689, 1690, 3557, 3558, 3560, 3571, 3588, 3590, 3596, 3597], "highest_longitudinal_frequency_at_gamma_cm-1": 3599, "frequencies_at_zone_boundary_cm-1": {"q = (0, 1, 0)": [28, 28, 31, 31, 47, 47, 55, 55, 63, 63, 70, 70, 72, 72, 78, 78, 81, 81, 84, 84, 89, 89, 92, 92, 102, 102, 106, 106, 112, 112, 118, 118, 123, 123, 125, 125, 133, 133, 135, 135, 140, 140, 142, 142, 149, 149, 153, 153, 156, 156, 160, 160, 163, 163, 168, 168, 170, 170, 177, 177, 178, 178, 182, 182, 187, 187, 189, 189, 193, 193, 196, 196, 198, 198, 199, 199, 209, 209, 218, 218, 227, 227, 241, 241, 256, 256, 270, 270, 284, 284, 446, 446, 510, 510, 659, 659, 662, 662, 712, 712, 716, 716, 721, 721, 722, 722, 723, 723, 737, 737, 742, 742, 749, 749, 750, 750, 753, 753, 759, 759, 767, 767, 816, 816, 817, 817, 817, 817, 820, 820, 824, 824, 1067, 1067, 1068, 1068, 1078, 1078, 1079, 1079, 1086, 1086, 1323, 1323, 1331, 1331, 1345, 1345, 1363, 1363, 1386, 1386, 1460, 1460, 1471, 1471, 1494, 1494, 1500, 1500, 1536, 1536, 1671, 1671, 1689, 1689, 3558, 3558, 3569, 3569, 3589, 3589, 3598, 3598], "q = (1/2, 1/2, 1/2)": [29, 34, 41, 44, 45, 50, 53, 57, 60, 63, 65, 68, 72, 73, 74, 74, 78, 82, 86, 87, 90, 93, 97, 99, 100, 101, 105, 108, 113, 114, 115, 118, 120, 123, 125, 129, 130, 131, 134, 136, 136, 139, 142, 144, 145, 146, 151, 152, 153, 156, 158, 161, 162, 164, 166, 167, 169, 171, 175, 177, 178, 180, 181, 181, 183, 187, 188, 190, 192, 193, 196, 197, 198, 200, 204, 206, 208, 212, 215, 220, 225, 229, 240, 245, 250, 256, 270, 276, 278, 282, 446, 481, 482, 511, 658, 661, 662, 662, 712, 713, 714, 715, 721, 721, 722, 722, 722, 723, 735, 738, 739, 743, 749, 750, 750, 751, 753, 754, 758, 760, 762, 765, 815, 817, 817, 817, 817, 818, 819, 820, 824, 824, 1068, 1068, 1069, 1069, 1078, 1078, 1079, 1080, 1086, 1086, 1321, 1322, 1325, 1330, 1346, 1348, 1361, 1370, 1375, 1384, 1463, 1464, 1473, 1481, 1483, 1494, 1516, 1524, 1528, 1536, 1669, 1678, 1679, 1690, 3558, 3560, 3561, 3566, 3589, 3595, 3598, 3598], "q = (0, 0, 1)": [32, 32, 42, 42, 46, 46, 52, 52, 64, 64, 65, 65, 71, 71, 76, 76, 78, 78, 85, 85, 90, 90, 99, 99, 104, 104, 109, 109, 114, 114, 116, 116, 120, 120, 127, 127, 132, 132, 134, 134, 140, 140, 144, 144, 145, 145, 150, 150, 154, 154, 163, 163, 164, 164, 167, 167, 170, 170, 180, 180, 182, 182, 183, 183, 183, 183, 187, 187, 191, 191, 196, 196, 202, 202, 203, 203, 204, 204, 211, 211, 228, 228, 245, 245, 252, 252, 274, 274, 279, 279, 480, 480, 482, 482, 660, 660, 662, 662, 712, 712, 715, 715, 722, 722, 722, 722, 722, 722, 739, 739, 740, 740, 749, 749, 751, 751, 755, 755, 758, 758, 762, 762, 815, 815, 817, 817, 818, 818, 819, 819, 824, 824, 1067, 1067, 1069, 1069, 1078, 1078, 1079, 1079, 1086, 1086, 1322, 1322, 1326, 1326, 1352, 1352, 1362, 1362, 1380, 1380, 1468, 1468, 1476, 1476, 1499, 1499, 1511, 1511, 1531, 1531, 1678, 1678, 1679, 1679, 3558, 3558, 3564, 3564, 3593, 3593, 3599, 3599], "q = (1, 0, 0)": [35, 35, 38, 38, 48, 48, 54, 54, 64, 64, 66, 66, 71, 71, 75, 75, 80, 80, 86, 86, 87, 87, 97, 97, 100, 100, 111, 111, 114, 114, 118, 118, 120, 120, 126, 126, 131, 131, 135, 135, 139, 139, 143, 143, 149, 149, 150, 150, 156, 156, 162, 162, 163, 163, 168, 168, 170, 170, 176, 176, 179, 179, 184, 184, 185, 185, 188, 188, 192, 192, 195, 195, 198, 198, 203, 203, 208, 208, 216, 216, 222, 222, 246, 246, 252, 252, 274, 274, 279, 279, 477, 477, 485, 485, 660, 660, 662, 662, 712, 712, 715, 715, 722, 722, 722, 722, 722, 722, 737, 737, 741, 741, 749, 749, 751, 751, 755, 755, 758, 758, 763, 763, 816, 816, 817, 817, 818, 818, 819, 819, 824, 824, 1067, 1067, 1069, 1069, 1078, 1078, 1079, 1079, 1086, 1086, 1322, 1322, 1327, 1327, 1349, 1349, 1365, 1365, 1380, 1380, 1466, 1466, 1478, 1478, 1495, 1495, 1514, 1514, 1531, 1531, 1678, 1678, 1679, 1679, 3560, 3560, 3562, 3562, 3593, 3593, 3599, 3599]}, "dispersion_cm-1": {"(ζ, 0, 0)": {"ζ = 0": [0, 0, 0, 36, 44, 50, 51, 60, 66, 67, 67, 68, 71, 72, 73, 77, 79, "…", 3571, 3588, 3596, 3596, 3597], "ζ = 1/2*": [22, 29, 42, 42, 49, 49, 53, 56, 58, 60, 62, 67, 70, 75, 78, 78, "…", 3567, 3590, 3596, 3596, 3599], "ζ = 1": [35, 35, 38, 38, 48, 48, 54, 54, 64, 64, 66, 66, 71, 71, 75, 75, 80, 80, 86, 86, 87, 87, 97, 97, 100, 100, 111, 111, 114, 114, "…", 1679, 1679, 3560, 3560, 3562, 3562, 3593, 3593, 3599, 3599]}, "(0, ζ, 0)": {"ζ = 0": [0, 0, 0, 37, 44, 50, 52, 60, 66, 66, 67, 68, 71, 73, 74, 77, 82, "…", 3571, 3588, 3590, 3597, 3599], "ζ = 1/2*": [15, 16, 29, 37, 40, 49, 51, 59, 63, 67, 68, 70, 72, 73, 76, "…", 3570, 3588, 3589, 3598, 3599], "ζ = 1": [28, 28, 31, 31, 47, 47, 55, 55, 63, 63, 70, 70, 72, 72, 78, 78, 81, 81, 84, 84, 89, 89, 92, 92, 102, 102, 106, 106, 112, 112, "…", 1689, 1689, 3558, 3558, 3569, 3569, 3589, 3589, 3598, 3598]}, "(0, 0, ζ)": {"ζ = 0": [0, 0, 0, 36, 44, 50, 51, 60, 66, 66, 67, 69, 71, 72, 73, 77, 79, "…", 3571, 3590, 3596, 3597, 3598], "ζ = 1/2*": [17, 25, 39, 41, 46, 51, 54, 59, 64, 65, 66, 66, 68, 71, 73, "…", 3568, 3590, 3595, 3598, 3598], "ζ = 1": [32, 32, 42, 42, 46, 46, 52, 52, 64, 64, 65, 65, 71, 71, 76, 76, 78, 78, 85, 85, 90, 90, 99, 99, 104, 104, 109, 109, 114, 114, "…", 1679, 1679, 3558, 3558, 3564, 3564, 3593, 3593, 3599, 3599]}}, "density_of_states": {"bin_width_cm-1": 200, "percent_of_modes": [42, 10, 2, 16, 6, 6, 6, 6, 2, 0, 0, 0, 0, 0, 0, 0, 0, 5]}, "mean_frequency_cm-1": 679, "mean_frequency_by_element_cm-1": {"K": 112, "La": 130, "N": 940, "H": 1697, "O": 461}, "debye_temperature_of_the_mean_frequency_K": 1302, "widest_gap_cm-1": 1867, "branch_groups": [{"branches": 86, "range_cm-1": [0, 262], "kinetic_energy_percent": {"O": 70, "K": 14}}, {"branches": 4, "range_cm-1": [268, 284], "kinetic_energy_percent": {"O": 86}}, {"branches": 4, "range_cm-1": [446, 512], "kinetic_energy_percent": {"H": 96}}, {"branches": 4, "range_cm-1": [658, 663], "kinetic_energy_percent": {"H": 91}}, {"branches": 10, "range_cm-1": [711, 723], "kinetic_energy_percent": {"O": 83, "H": 12}}, {"branches": 14, "range_cm-1": [735, 768], "kinetic_energy_percent": {"O": 75, "H": 18}}, {"branches": 10, "range_cm-1": [814, 824], "kinetic_energy_percent": {"N": 75, "O": 24}}, {"branches": 4, "range_cm-1": [1067, 1069], "kinetic_energy_percent": {"O": 98}}, {"branches": 6, "range_cm-1": [1077, 1086], "kinetic_energy_percent": {"O": 99}}, {"branches": 10, "range_cm-1": [1319, 1398], "kinetic_energy_percent": {"N": 71, "O": 29}}, {"branches": 10, "range_cm-1": [1458, 1541], "kinetic_energy_percent": {"N": 69, "O": 31}}, {"branches": 4, "range_cm-1": [1668, 1690], "kinetic_energy_percent": {"H": 92}}, {"branches": 4, "range_cm-1": [3557, 3571], "kinetic_energy_percent": {"H": 96}}, {"branches": 4, "range_cm-1": [3588, 3599], "kinetic_energy_percent": {"H": 93}}], "zero_point_energy_meV_per_atom": 126.2, "vibrational_free_energy_meV_per_atom": {"50 K": 126, "100 K": 123, "200 K": 112, "298 K": 94, "600 K": 10, "1000 K": -148}, "vibrational_entropy_J_per_K_mol_atoms": {"50 K": 2.5, "100 K": 7.2, "200 K": 14.7, "298 K": 20.3, "600 K": 32.4, "1000 K": 43.1}, "isochoric_heat_capacity_J_per_K_mol_atoms": {"50 K": 4.5, "100 K": 9.0, "200 K": 12.7, "298 K": 15.1, "600 K": 19.7, "1000 K": 22.1}, "isochoric_specific_heat_at_298_K_J_per_g_K": 0.776, "mean_on_site_force_constant_N_per_m": {"K": 34, "La": 194, "N": 951, "H": 277, "O": 405}, "rms_displacement_along_one_axis_at_298_K_Å": {"K": 0.171, "La": 0.121, "N": 0.149, "H": 0.204, "O": 0.174}, "rms_displacement_along_one_axis_at_0_K_Å": {"K": 0.068, "La": 0.039, "N": 0.062, "H": 0.147, "O": 0.077}, "rms_displacement_by_axis_at_298_K_Å": {"K": {"a": 0.164, "b": 0.16, "c": 0.187}, "La": {"a": 0.121, "b": 0.118, "c": 0.122}, "N": {"a": 0.157, "b": 0.142, "c": 0.147}, "H": {"a": 0.208, "b": 0.189, "c": 0.213}, "O": {"a": 0.179, "b": 0.167, "c": 0.178}}}, "ground_state": {"method": "r²SCAN", "program": "dft", "energy_above_hull_meV_per_atom": 0, "magnetic_order": "none"}, "notes_on_the_results": {"notes": ["For the interpolation, each force constant, apart from the dipoles' part, which is summed by Ewald's method, is shared among its pair's periodic images, with weights that fall as the seventh power of their distance, and the shares are then adjusted to meet Born and Huang's conditions of rotational invariance and zero stress. That leaves the modes at the superlattice's own wavevectors as they were calculated.", "The zone's boundary is listed only where a wave doubles the cell. The softest mode there has 49% of its kinetic energy on O, 26% on La, 13% on N and 12% on K. O moves furthest.", "The dispersion's lines are in the reciprocal axes of the conventional cell, and run from Γ up to the wave that doubles the primitive cell. A point with * is interpolated, which is least sure for the lowest branches, and can make a real mode imaginary, or an imaginary one real. At ζ = 0 the longitudinal modes have their shift for that direction. Only the lowest and the highest modes are listed, and … stands for the rest."]}, "run_times": {"this_property": ["r²SCAN single point (58 atoms, 16 k-points): 1.7 min on 4 vCPUs (Intel Xeon).", "r²SCAN single point, 397 runs: from 11 s (58 atoms, 16 k-points) to 80 s (116 atoms, 8 k-points) on 16 vCPUs, summing to 4.3 h.", "r²SCAN DFPT permittivity and Born charges with their ground state (58 atoms, 16 k-points, further k-points of its own for the field's response): 43 s on 16 vCPUs (Intel Xeon).", "phonopy, phonon spectrum and thermal properties from given force constants (58 atoms): 15 s on 4 vCPUs (AMD EPYC).", "phonopy, phonon spectrum and thermal properties from given force constants (58 atoms): 4.1 min on 1 vCPU (Intel Xeon).", "phonopy, phonon density of states from given force constants (58 atoms): 54 s on 1 vCPU (Intel Xeon).", "phonopy, phonon dispersion from given force constants (58 atoms): 6 s on 1 vCPU (Intel Xeon).", "Together these used 69 vCPU-hours."]}}